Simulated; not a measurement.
{"formula": "YSbS3", "space_group": "P2_1/m", "property": "Mössbauer parameters", "of": {"nucleus": "121Sb"}, "method": {"name": "r²SCAN+rVV10", "program": "dft", "known_error": "In our tests its isomer shifts missed 16 measured ones by 0.5 mm/s on average, and its quadrupole couplings missed 83 measured ones of various elements, three of them Sb's, by 10% in the median."}, "notes": ["The parameters are for atoms at rest. Velocities are for the γ ray of 37.13 keV. The coupling is eQVzz, for the ground level's tabulated quadrupole moment Q of −543 mb (Stone, IAEA, INDC(NDS)-0833, 2021).", "The isomer shift is against InSb, from the density at the nucleus by a straight line that is fitted to the measured shifts of 16 sites. In our tests that line put InSb itself at +0.47 mm/s, and not at zero. How well it ranks similar crystals hasn't been tested.", "Spin–orbit coupling is left out, which can move the gradients at and beside Sb. In our tests it moved some heavy elements' by next to nothing, and Bi's in Bi₂Se₃ by over half.", "The remaining notes are on the crystal's structure and ground state.", "Without spin–orbit coupling, a narrow gap in r²SCAN+rVV10 of a compound of Sb, Te, Hg or Tl can be too wide as well as too narrow."], "caution": "The crystal's structure or ground state is in some doubt; see the notes after the results.", "values": {"sites": {"Sb": {"isomer_shift_mm_per_s": -5.94, "quadrupole_coupling_mm_per_s": 6.97, "Vzz_1e21_V_per_m2": -15.9, "asymmetry": 0.36, "Vzz_axis": "at 42° to its shortest bond (to S)"}}}, "structure": {"cell": {"a": 7.529, "b": 3.992, "c": 7.664, "beta": 94.54}, "sites": [["Y", "2e", 0.0853, 0.25, 0.241], ["Sb", "2e", 0.4096, 0.25, 0.8234], ["S", "2e", 0.1298, 0.25, 0.6258], ["S", "2e", 0.462, 0.25, 0.3345], ["S", "2e", 0.8115, 0.25, 0.9727]], "relaxed_in": "r²SCAN+rVV10", "starting_structure": "a calculated one from the Alexandria database"}, "ground_state": {"method": "r²SCAN+rVV10", "program": "dft", "energy_above_hull_meV_per_atom": 32, "magnetic_order": "none"}, "notes_on_the_results": {"notes": ["By Löwdin's projections, Sb's valence shell holds 1.85 s and 2.36 p electrons, of which the p orbital along the axis of Vzz holds 0.88 electrons, and the two across it 0.74 each on average. These counts move charge from anions to cations, so they compare only between sites with like neighbours, and to about 0.03 electron. In our tests an imbalance of under 0.2 electron followed the gradient poorly. In a few test crystals an s electron was worth about −19 mm/s of shift, and a p electron +1.", "The remaining notes are on the crystal's structure and ground state.", "The crystal's relaxation moved far from the starting structure.", "The crystal's strongest bonds, judged by their lengths, formed layers before its relaxation, and now form a three-dimensional network."]}, "run_times": {"this_property": ["r²SCAN+rVV10 single point with electric field gradients (10 atoms, 168 k-points): 19 s on 4 vCPUs (AMD EPYC).", "r²SCAN+rVV10 single point (10 atoms, 168 k-points): 26 s on 4 vCPUs (AMD EPYC).", "Together these used 3.0 vCPU-minutes."]}}